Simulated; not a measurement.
{"formula": "Sc4CoNi2Pt", "space_group": "R-3m", "property": "electric field gradients and quadrupole couplings", "method": {"name": "r²SCAN", "program": "our DFT code", "known_error": "These runs use our DFT code's usual PAW data, as the ground state did."}, "notes": ["The gradients are for atoms at rest. Vzz is the tensor's principal value of largest size. A coupling is the size of eQVzz/h, for the isotope's tabulated quadrupole moment Q (Stone, IAEA, INDC(NDS)-0833, 2021). A site's number counts its element's sites in the structure's order.", "Spin–orbit coupling is left out, which can move the gradients at and beside Pt. In our tests it moved some heavy elements' by next to nothing, and Bi's in Bi₂Se₃ by over half.", "We haven't compared a gradient at Pt with measurement, so the known error doesn't cover it.", "The gradients are those of the magnetic state, whose order, uneven filling of the orbitals or slight distortion can give a site a gradient or an asymmetry that the structure's symmetry forbids. Where it makes a site's atoms differ, the largest is given. An NQR line leaves out the hyperfine field of that order, which would split it.", "The remaining notes are on the crystal's structure and ground state.", "r²SCAN puts the magnetic metals Cr, Fe and Co too low in energy beside many of their compounds, so one that has been made can seem unstable, most of all where that element is among its competing phases.", "r²SCAN can give a metal moments that are too large, or that the real one lacks, and can choose the wrong order."], "caution": "Some of these results are doubtful; see the notes after them.", "values": {"sites": {"Sc1": {"Vzz_1e21_V_per_m2": 0.96, "asymmetry": 0.0, "isotope": "45Sc", "quadrupole_coupling_size_MHz": 5.09, "highest_NQR_line_MHz": 1.09}, "Sc2": {"Vzz_1e21_V_per_m2": -0.93, "asymmetry": 0.0, "isotope": "45Sc", "quadrupole_coupling_size_MHz": 4.96, "highest_NQR_line_MHz": 1.06}, "Co": {"Vzz_1e21_V_per_m2": 0.83, "asymmetry": 0.0, "isotope": "59Co", "quadrupole_coupling_size_MHz": 8.42, "highest_NQR_line_MHz": 1.81}, "Ni": {"Vzz_1e21_V_per_m2": -0.01}, "Pt": {"Vzz_1e21_V_per_m2": -3.16, "asymmetry": 0.0, "Vzz_axis": "along c (towards a neighbouring Sc)"}}}, "structure": {"cell": {"a": 4.509, "c": 22.136}, "sites": [["Sc", "6c", 0, 0, 0.1225], ["Sc", "6c", 0, 0, 0.3727], ["Co", "3a", 0, 0, 0], ["Ni", "6c", 0, 0, 0.2508], ["Pt", "3b", 0, 0, 0.5]], "relaxed_in": "r²SCAN", "starting_structure": "a calculated one from the Alexandria database"}, "ground_state": {"method": "r²SCAN", "program": "our DFT code", "energy_above_hull_meV_per_atom": 10, "magnetic_order": "antiferromagnetic"}, "notes_on_the_results": {"notes": ["By Löwdin's projections in our DFT code, Pt's d orbitals hold 8.99 electrons, and dxy + dx²−y² − (dxz + dyz)/2 − dz² is 0.00, with z along the axis of Vzz. These counts move charge from anions to cations, so they compare only between sites with like neighbours, and to about 0.03 electron. A positive imbalance makes Vzz more positive, but uneven p orbitals, which aren't counted, often outweigh it.", "The gradient at Pt is what is left of large parts that cancel.", "The gradient at Ni is less sure than the known error says. In our repeats of gradients over 0.3 × 10²¹ V/m² that passed our other checks, our DFT code's and VASP's sizes differed by over a quarter at 17 of 48 sites of Ni, against 4% of the sites of most other elements.", "At Sc1, Sc2, Co and Ni, a coarser mesh of k-points may change the gradient by up to a quarter, or by 0.04 × 10²¹ V/m² where it is small.", "At Ni the asymmetry comes out as 0.00, and 61Ni's coupling and highest NQR line as 0.055 and 0.028 MHz. Only Vzz is given as a value, and it shows only that the gradient is near zero, since in a metal so small a one may be mostly the k-mesh's noise."]}, "run_times": {"this_property": ["Our DFT code, r²SCAN single point with electric field gradients (16 atoms, 784 k-points, spin-polarised): 3.0 min on 16 vCPUs (Intel Xeon).", "Our DFT code, r²SCAN single point with electric field gradients on a coarser k-mesh as a check (16 atoms, 432 k-points, spin-polarised): 76 s on 16 vCPUs (Intel Xeon).", "Our DFT code, r²SCAN single point (16 atoms, 432 k-points, spin-polarised): 38 s on 16 vCPUs (AMD EPYC).", "Together these used 78 vCPU-minutes."]}}